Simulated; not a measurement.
{"formula": "Ce2WC2", "space_group": "P4_2/mnm", "property": "relaxed structure and formation energy", "method": {"name": "r²SCAN", "program": "dft", "known_error": "On alloys and other crystals with few anions or none in our tests, it missed measured formation enthalpies by 0.05 eV per atom and volumes by 1.5% on average."}, "notes": ["A learned potential took the relaxation's first steps, and DFT finished it. No distortion of lower symmetry was looked for, except any that an order of spins or orbitals brings, so the crystal may be unstable against one.", "The values with spin–orbit coupling rest on a further run, with no atom moved and the spins started along c. All the others leave it out.", "The hull is built from a list of measured and predicted phases of these elements, in the same method. Most of those were relaxed by a learned potential and then loosely by DFT, which in a few left the potential's cell as it was.", "In our tests the cohesive energies of 22 transition metals missed by 0.4 eV per atom on average, and a compound carries its elements' errors in proportion.", "The states at the Fermi level are averaged over about 0.1 eV.", "A label such as C1 counts that element's sites, in the structure's order.", "Our list of phases has no other structure of this formula, so none was compared.", "r²SCAN leaves the 4f electron of trivalent Ce at the Fermi level, which can make an insulator a metal. A partly filled 4f shell has several states in r²SCAN, and a calculation can end in one that is up to 0.1 eV per atom above the lowest.", "The moment on Ce is the spin alone, without the orbital moment, which opposes the spin and is usually larger."], "caution": "Some of these results are doubtful; see the notes after them.", "values": {"formation_energy_eV_per_atom": -0.346, "energy_above_hull_meV_per_atom": 0, "cohesive_energy_eV_per_atom": 6.57, "band_gap_eV": 0.0, "states_at_fermi_level_per_eV_per_atom": 1.0, "unenhanced_sommerfeld_coefficient_mJ_per_K2_per_mol_of_atoms": 2.35, "density_g_per_cm3": 9.65, "volume_Å3_per_atom": 16.79, "magnetic_order": "antiferromagnetic", "kind_of_order_is_decided_in_this_method": false, "net_moment_μB_per_formula_unit": 0.0, "formation_energy_with_spin_orbit_eV_per_atom": -0.342, "band_gap_with_spin_orbit_eV": 0.0, "states_at_fermi_level_with_spin_orbit_per_eV_per_atom": 1.02, "dimensions_of_bonding": 3, "is_polar": false, "nearest_neighbours_Å": {"W–C": 2.08, "Ce–C": 2.51}, "neighbours": {"Ce": "4 C (1 at 2.51, 1 at 2.58 and 2 at 2.64 Å), 6 Ce (1 at 2.99, 1 at 3.29 and 4 at 3.51 Å) and 5 W (2 at 3.32, 2 at 3.39 and 1 at 3.60 Å)", "W": "4 C at 2.08 Å, 1 W at 2.87 Å and 10 Ce (4 at 3.32, 4 at 3.39 and 2 at 3.60 Å)", "C1": "2 W at 2.08 Å (180° apart) and 4 Ce at 2.64 Å", "C2": "2 W at 2.08 Å (87° apart) and 4 Ce (2 at 2.51 and 2 at 2.58 Å)"}, "lowest_mixture_of_other_formulas": [{"formula": "Ce2W2C3", "space_group": "C2/m", "share_of_atoms": 0.7, "formation_energy_eV_per_atom": -0.342, "structure_is_by_analogy": true}, {"formula": "Ce2C", "space_group": "R-3m", "share_of_atoms": 0.3, "formation_energy_eV_per_atom": -0.234, "structure_is_by_analogy": true}], "energy_above_that_mixture_meV_per_atom": -37}, "structure": {"cell": {"a": 5.656, "c": 10.497}, "sites": [["Ce", "8j", 0.1866, 0.1866, 0.3432], ["W", "4f", 0.1792, 0.1792, 0], ["C", "4c", 0, 0.5, 0], ["C", "4e", 0, 0, 0.1431]], "relaxed_in": "r²SCAN", "before_relaxation": {"source": "a calculated one from the Materials Project", "space_group": "P4_2/mnm", "cell": {"a": 5.661, "c": 10.469}, "sites": [["Ce", "8j", 0.186, 0.186, 0.3434], ["W", "4f", 0.1795, 0.1795, 0], ["C", "4c", 0, 0.5, 0], ["C", "4e", 0, 0, 0.1437]]}}, "notes_on_the_results": {"notes": ["Through its 4 C, Ce shares edges with 1 Ce and 2 W, and corners with 10 Ce (Ce–C–Ce 71 to 180°) and 4 W. Through its 4 C, W shares edges with 4 Ce and 1 W, and corners with 8 Ce and 2 W (W–C–W 180°).", "The formation energy is relative to fcc Ce, bcc W and graphite.", "The relaxed crystal is itself among the listed phases, one from the Materials Project, and the Materials Project or the COD lists a sample in its space group.", "The magnetic order is undecided, since the lowest states are too close to rank with confidence. DFT often gives a metal weak moments that the real one lacks, so this one's may not be real."]}, "run_times": {"relaxation_and_ground_state": ["r²SCAN single point, 5 runs (20 atoms): from 27 s (100 k-points, light settings) to 2.9 min (100 k-points, spin-polarised, light settings) on 4 vCPUs (AMD EPYC), summing to 8.4 min.", "r²SCAN single point, 36 runs (spin-polarised): from 40 s (20 atoms, 150 k-points, light settings) to 39 min (80 atoms, 64 k-points, light settings) on 16 vCPUs (AMD EPYC), summing to 2.0 h.", "r²SCAN relaxation, 3 runs (spin-polarised): from 2.8 min (20 atoms, 128 k-points, 6 steps) to 13 min (40 atoms, 75 k-points, 10 steps) on 16 vCPUs (AMD EPYC), summing to 22 min.", "r²SCAN single point with band energies (20 atoms, 294 k-points, bands at 91 k-points, spin-polarised): 3.3 min on 16 vCPUs (AMD EPYC).", "r²SCAN single point with density of states (20 atoms, 75 k-points, 600-point k-mesh for the density of states, spin-polarised): 84 s on 16 vCPUs (AMD EPYC).", "r²SCAN+SOC single point with density of states (20 atoms, 75 k-points, 600-point k-mesh for the density of states): 9.8 min on 16 vCPUs (AMD EPYC).", "Together these used 43 vCPU-hours."]}}